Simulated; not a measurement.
{"formula": "SrCaPd2", "space_group": "P4/mmm", "property": "relaxed structure and formation energy", "method": {"name": "r²SCAN", "program": "dft", "known_error": "On alloys and other crystals with few anions or none in our tests, it missed measured formation enthalpies by 0.05 eV per atom and volumes by 1.5% on average. Its competing phases and elements may have used any of our builds. Put on one zero, their energies agreed within 0.13 meV per atom in nine of ten, but about one magnetic run in fifty ended in another state."}, "notes": ["A learned potential took the relaxation's first steps, and DFT finished it. No distortion of lower symmetry was looked for, except any that an order of spins or orbitals brings, so the crystal may be unstable against one.", "The hull is built from a list of measured and predicted phases of these elements, in the same method. Most of those were relaxed by a learned potential and then loosely by DFT, which in a few left the potential's cell as it was.", "In our tests the cohesive energies of 22 transition metals missed by 0.4 eV per atom on average, and a compound carries its elements' errors in proportion.", "The states at the Fermi level are averaged over about 0.1 eV.", "The formation energy is relative to fcc Sr (ferromagnetic in r²SCAN, unlike the real metal; the moments lower that metal by about 8 meV per Sr atom), fcc Ca and fcc Pd (ferromagnetic in r²SCAN, unlike the real metal; the moments lower that metal by about 10 meV per Pd atom)."], "values": {"formation_energy_eV_per_atom": -0.574, "energy_above_hull_meV_per_atom": 67, "cohesive_energy_eV_per_atom": 3.59, "band_gap_eV": 0.0, "states_at_fermi_level_per_eV_per_atom": 0.34, "unenhanced_sommerfeld_coefficient_mJ_per_K2_per_mol_of_atoms": 0.81, "density_g_per_cm3": 6.03, "volume_Å3_per_atom": 23.46, "magnetic_order": "none", "dimensions_of_bonding": 3, "is_polar": false, "nearest_neighbours_Å": {"Ca–Pd": 3.12, "Sr–Pd": 3.12}, "neighbours": {"Sr": "8 Pd at 3.12 Å, 2 Sr at 3.60 Å and 4 Ca at 3.61 Å", "Ca": "8 Pd at 3.12 Å, 2 Ca at 3.60 Å and 4 Sr at 3.61 Å", "Pd": "4 Sr at 3.12 Å, 4 Ca at 3.12 Å and 6 Pd (2 at 3.60 and 4 at 3.61 Å)"}, "lowest_mixture_of_other_formulas": [{"formula": "Sr2Ca3Pd4", "space_group": "P2_1/c", "share_of_atoms": 0.675, "formation_energy_eV_per_atom": -0.632, "structure_is_from": "Alexandria"}, {"formula": "Sr2Pd3", "space_group": "Cmce", "share_of_atoms": 0.25, "formation_energy_eV_per_atom": -0.644, "structure_is_from": "OQMD"}, {"formula": "CaPd2", "space_group": "Fd-3m", "share_of_atoms": 0.075, "formation_energy_eV_per_atom": -0.716, "structure_is_from": "the Materials Project"}], "energy_above_that_mixture_meV_per_atom": 67}, "structure": {"cell": {"a": 5.105, "c": 3.601}, "sites": [["Sr", "1a", 0, 0, 0], ["Ca", "1c", 0.5, 0.5, 0], ["Pd", "2e", 0, 0.5, 0.5]], "relaxed_in": "r²SCAN", "before_relaxation": {"source": "a calculated one from the Alexandria database", "space_group": "P4/mmm", "cell": {"a": 5.151, "c": 3.624}, "sites": [["Sr", "1a", 0, 0, 0], ["Ca", "1c", 0.5, 0.5, 0], ["Pd", "2e", 0, 0.5, 0.5]]}}, "notes_on_the_results": {"notes": ["Another structure of this formula, one from Alexandria in space group Amm2, lies 51 meV per atom below the crystal. That structure has a formation energy of −0.625 eV per atom and 25.3 Å³ per atom, and is listed with 4 atoms in its primitive cell. On its own mesh of k-points, that structure's gap is zero in r²SCAN.", "No lower state came from starting with parallel spins."]}, "run_times": {"relaxation_and_ground_state": ["The learned potential PET-MAD, first guess at the structure, which DFT may not use (4 atoms): 11 s on 4 vCPUs (AMD EPYC).", "r²SCAN single point, 4 runs (4 atoms): from 7 s (320 k-points, spin-polarised, light settings) to 9 s (175 k-points, spin-polarised) on 4 vCPUs (Intel Xeon), summing to 30 s.", "r²SCAN relaxation (4 atoms, 400 k-points, 4 steps): 12 s on 4 vCPUs (Intel Xeon).", "r²SCAN relaxation (4 atoms, 2,106 k-points, 5 steps): 17 s on 16 vCPUs (Intel Xeon).", "r²SCAN single point with band energies (4 atoms, 448 k-points, bands at 228 k-points): 13 s on 4 vCPUs (Intel Xeon).", "Together these used 8.9 vCPU-minutes."]}}